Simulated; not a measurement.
{"formula": "Ni2GeO4", "space_group": "Fd-3m", "property": "orbital make-up of the electronic states", "method": {"name": "r²SCAN+U (U = 2.4 eV on Ni), with Löwdin's projections of the states", "program": "our DFT code", "known_error": "In our tests on eleven compounds of Cr to Ni, VASP's U, which acts on other orbitals than our DFT code's, gave the d states 1 to 9 points more of the valence edge, in one made the lowest empty state another band's, and moved the d states' centre up by up to 0.4 eV and the anion's p down by up to 0.6 in the five where those were compared, while another choice of orbitals often changes a share by 10 to 60% of itself."}, "notes": ["Our DFT code projects the states on free atoms' orbitals, made orthogonal by Löwdin's method, and our own script averages over energy, so counts and shares are approximate.", "A shell's centre is the mean energy of the middle 80% of its filled states, over all its element's atoms, and its marks are the means around their 10% and 90% points. Its count includes its share of the bonds, so a formally empty shell has one too.", "What a shell has below the lowest energy that is counted, as in the 2s bands of N, O and F, is left out, so its count can be short.", "Energies are from the valence-band top, and states are counted down to −12 eV, or −17 for Ge 4s. A shell may have gaps between its marks, so its centre is a mean and needn't be a level. Weight in a distant band can pull a mark far out, and the centre too.", "The U lowers the filled states of the shell that it acts on and raises the empty ones, so these figures depend on its size.", "The shares of the highest filled and the lowest empty state are means over any states that are degenerate with them. Those within 0.3 eV can differ, since a flatter band nearby can outweigh that state.", "The remaining notes are on the crystal's structure and ground state.", "In our tests on oxides of divalent Mn or Ni, the gap in r²SCAN with a U was mostly too narrow, by up to 1.8 eV.", "r²SCAN+U can choose the wrong magnetic order, or give one to a crystal that really has none."], "caution": "Some of these results are doubtful; see the notes after them.", "values": {"filled_shells": {"Ni 3d": {"electrons_per_atom": 8.2, "centre_eV": -2.63, "lower_mark_eV": -5.4, "upper_mark_eV": -0.9}, "Ge 4s": {"electrons_per_atom": 0.6, "centre_eV": -8.09, "lower_mark_eV": -8.7, "upper_mark_eV": -4.4}, "Ge 4p": {"electrons_per_atom": 1.0, "centre_eV": -5.03, "lower_mark_eV": -6.5, "upper_mark_eV": -2.0}, "O 2p": {"electrons_per_atom": 5.1, "centre_eV": -3.45, "lower_mark_eV": -6.6, "upper_mark_eV": -0.8}}, "shares_within_0.3_eV_of_the_valence_band_top_percent": {"O 2p": 71, "Ni 3d": 27, "the rest": 1}, "shares_within_0.3_eV_of_the_conduction_band_bottom_percent": {"Ge 4s": 24, "O 2p": 10, "Ni 3d": 3, "the rest": 62}, "shares_of_the_highest_filled_state_percent": {"O 2p": 73, "Ni 3d": 27, "the rest": 1}, "shares_of_the_lowest_empty_state_percent": {"Ge 4s": 24, "O 2p": 7, "Ni 3d": 3, "the rest": 67}}, "structure": {"origin_choice": 2, "cell": {"a": 8.239}, "sites": [["Ni", "16c", 0, 0, 0], ["Ge", "8b", 0.375, 0.375, 0.375], ["O", "32e", 0.2503, 0.2503, 0.2503]], "relaxed_in": "r²SCAN+U (U = 2.4 eV on Ni)", "starting_structure": "a calculated one from the Materials Project"}, "ground_state": {"method": "r²SCAN+U", "program": "our DFT code", "energy_above_hull_meV_per_atom": 0, "magnetic_order": "antiferromagnetic"}, "notes_on_the_results": {"notes": ["The rest of the states lies in shells that aren't named, such as most elements' outer s, or in no orbital, as between the atoms. At the conduction-band bottom it is so large that the named shells are a poor description. Most metals' empty p shells aren't projected on, so their neighbours' counts and shares take in part of that weight.", "The remaining notes are on the crystal's structure and ground state.", "Learned potentials relaxed some other structures of this formula and put them higher, and DFT didn't calculate them, so one may still be lower."]}, "run_times": {"this_property": ["Our DFT code, r²SCAN+U single point with density of states (28 atoms, 75 k-points, 700-point k-mesh for the density of states, spin-polarised): 2.4 min on 16 vCPUs (Intel Xeon)."]}}